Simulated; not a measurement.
{"formula": "BiCdSe2I", "space_group": "C2/m", "property": "dielectric response", "method": {"name": "r²SCAN perturbation theory for the field, and r²SCAN+rVV10 finite displacements for the vibrations, at 0 K", "program": "dft", "known_error": "In our tests of r²SCAN on salts of Pb or Bi, without spin–orbit coupling, the static permittivity was typically 17% from the measured one and up to 68% (12 crystals), and no electronic permittivity under 10 was compared with a measurement."}, "notes": ["The indices and the reflectance, at normal incidence, hold well below the gap and above the vibrations, and the polarisability is by Clausius and Mossotti's relation. A single permittivity is a mean over directions, and the single index and the reflectance follow from the mean electronic permittivity. The principal indices are listed lowest first, and the birefringence is their spread.", "Tensors have x along a and y in the plane of a and b, and a Born tensor is that of the atom at its site's listed position, with a row for each direction of the field. An element's sites are numbered in the structure's order.", "The listed frequencies are harmonic, at Γ and transverse, with each degenerate set given once. Stability away from Γ wasn't calculated.", "The remaining notes are on the crystal's structure and ground state.", "Without spin–orbit coupling, the gap in r²SCAN+rVV10 of a compound of Pb, Bi or Po can be far wider than the real one, as it is in PbTe and Bi₂Te₃.", "With spin–orbit coupling a gap in r²SCAN+rVV10 is usually too narrow, so it needn't be nearer the real one than the gap without."], "values": {"static_permittivity": 34.9, "electronic_permittivity": 9.45, "ionic_permittivity": 25.5, "refractive_index": 3.07, "principal_refractive_indices": [2.845, 3.037, 3.323], "birefringence": 0.477, "reflectance_below_the_gap": 0.259, "electronic_polarisability_Å3_per_formula_unit": 25.7, "static_permittivity_tensor": [[25.5, 0, 7.8], [0, 56.0, 0], [7.8, 0, 23.2]], "electronic_permittivity_tensor": [[8.78, 0, 0.55], [0, 11.0, 0], [0.55, 0, 8.54]], "born_charges_e": [{"site": "Bi", "mean": 4.25, "tensor": [[3.15, 0, 0.42], [0, 6.38, 0], [0.53, 0, 3.24]]}, {"site": "Cd1", "mean": 3.13, "tensor": [[4.31, 0, -0.73], [0, 3.39, 0], [-0.44, 0, 1.68]]}, {"site": "Cd2", "mean": 3.24, "tensor": [[3.02, 0, 0.96], [0, 2.88, 0], [0.02, 0, 3.82]]}, {"site": "Se1", "mean": -2.69, "tensor": [[-2.17, 0, -0.38], [0, -3.86, 0], [-0.58, 0, -2.04]]}, {"site": "Se2", "mean": -2.79, "tensor": [[-2.86, 0, -0.52], [0, -3.66, 0], [-0.3, 0, -1.87]]}, {"site": "I", "mean": -1.95, "tensor": [[-1.78, 0, 0.38], [0, -1.99, 0], [0.57, 0, -2.09]]}], "infrared_active_frequencies_cm-1": [31, 36, 53, 57, 59, 77, 81, 93, 104, 120, 135, 143, 164, 181, 193], "permittivity_that_each_adds": [4.61, 3.21, 0.4, 2.12, 0.0, 0.21, 10.1, 3.11, 0.18, 0.71, 0.05, 0.15, 0.26, 0.4, 0.02], "other_optical_frequencies_cm-1": [32, 52, 64, 72, 73, 105, 107, 113, 140, 161, 174, 186], "highest_polar_longitudinal_frequency_cm-1": 198}, "structure": {"cell": {"a": 13.636, "b": 4.193, "c": 10.19, "beta": 91.44}, "sites": [["Bi", "4i", 0.2846, 0, 0.1874], ["Cd", "2a", 0, 0, 0], ["Cd", "2c", 0, 0, 0.5], ["Se", "4i", 0.0795, 0, 0.7582], ["Se", "4i", 0.3578, 0, 0.9419], ["I", "4i", 0.3602, 0, 0.5754]], "relaxed_in": "r²SCAN+rVV10", "starting_structure": "a calculated one from the Materials Project"}, "ground_state": {"method": "r²SCAN+rVV10", "program": "dft", "energy_above_hull_meV_per_atom": 3, "magnetic_order": "none"}, "notes_on_the_results": {"notes": ["Of the 25.5 that the ions add to the mean permittivity, 10.1 comes from the vibration at 81 cm⁻¹ (kinetic energy 69% Se, 16% Bi and 15% Cd), 4.61 from that at 31 cm⁻¹ (40% I, 32% Cd and 25% Bi) and 3.21 from that at 36 cm⁻¹ (59% I, 26% Cd and 11% Bi). The polar vibrations' mean frequency, weighted by what each adds and taken over inverse squares, is 50 cm⁻¹.", "The lowest optical vibration's kinetic energy is 40% I, 32% Cd and 25% Bi, and the highest one's 79% Se and 16% Bi.", "The structure's symmetry forbids piezoelectricity."]}, "run_times": {"this_property": ["r²SCAN+rVV10 finite-difference Γ-point phonons with their ground state (10 atoms, 60 k-points): 2.2 min on 16 vCPUs (Intel Xeon).", "r²SCAN DFPT permittivity and Born charges with their ground state (10 atoms, 60 k-points, further k-points of its own for the field's response): 86 s on 16 vCPUs (AMD EPYC).", "Together these used 58 vCPU-minutes."]}}